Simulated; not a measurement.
{"formula": "Zr6N", "space_group": "P-31m", "property": "surface energy and work function", "of": {"face": "(1 0 -1 1)", "termination": "Zr, with Zr at 0.63 Å, Zr at 1.24 Å and N at 1.52 Å beneath it as cut"}, "method": {"name": "r²SCAN on a slab", "program": "dft", "known_error": "In our r²SCAN tests, work functions were 0.2 eV too low on average and up to 0.7 (37 faces of 16 crystals), and five elements' mean surface energies within 21% of measurement; compounds' are untested."}, "notes": ["The surface stress is rough: in our test on one face of a metal, it went from 0.8 to 1.9 N/m with the mesh and the thickness.", "The cut breaks 41.8 Zr–Zr (3.18 to 3.32 Å) and 4.9 Zr–N (2.26 Å) bonds per nm², for the two new faces together.", "The slab is bare and stoichiometric. A learned potential (PET-OMat) chose its cut and starting positions, from which r²SCAN relaxed it. A reconstruction may have been missed, and no other thickness was tried."], "structure": {"cell": {"a": 5.686, "c": 5.177}, "sites": [["Zr", "6k", 0.3255, 0, 0.2494], ["N", "1a", 0, 0, 0]], "relaxed_in": "r²SCAN", "starting_structure": "a calculated one, made by putting other elements into a structure from the Materials Project or the Crystallography Open Database and relaxing it with the learned potential PET-OMat", "slab": {"atoms": 28, "thickness_A": 14.3, "surface_cell": {"a": 5.69, "b": 7.69, "gamma": 68.3}}}, "values": {"surface_energy_J_per_m2": 2.08, "work_function_eV": 3.21, "tensile_surface_stress_averaged_over_directions_N_per_m": 1.9, "outer_atoms_move_out_from_slab_middle_A": {"Zr": -0.3}}, "ground_state": {"method": "r²SCAN", "program": "dft", "energy_above_hull_meV_per_atom": 18, "magnetic_order": "none"}, "run_times": {"this_property": ["The learned potential PET-OMat, first guess at the structure, which DFT may not use (7 atoms): 15 s on 4 vCPUs (AMD EPYC).", "The learned potential PET-OMat, screening and relaxations of candidate slabs, 4 runs (at most 112 atoms): from 35 s (1 face) to 2.4 min (13 faces) on 16 vCPUs, summing to 4.4 min.", "r²SCAN relaxation in a fixed cell (21 atoms, 49 k-points, cell with vacuum, 5 steps): 4 s on one H100 GPU.", "r²SCAN relaxation in a fixed cell (21 atoms, 49 k-points, cell with vacuum, 4 steps): 24 s on 4 vCPUs (AMD EPYC 9R45).", "r²SCAN single point, 4 runs: from 13 s (7 atoms, 1,300 k-points) to 2.5 min (21 atoms, 110 k-points, cell with vacuum) on 4 vCPUs, summing to 3.9 min.", "r²SCAN relaxation in a fixed cell (28 atoms, 35 k-points, cell with vacuum, 6 steps): 65 s on 16 vCPUs (AMD EPYC).", "r²SCAN single point (28 atoms, 80 k-points, cell with vacuum): 78 s on 16 vCPUs (Intel Xeon).", "r²SCAN single point (7 atoms, 1,520 k-points): 93 s on 4 vCPUs (Intel Xeon).", "Together these used 2.2 vCPU-hours and 4 s of an H100.", "These runs were for 3 cuts of its faces together."]}}